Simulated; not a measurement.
{"formula": "Ba3Si6O9N4", "space_group": "P3", "property": "surface energy and band edges", "of": {"face": "(0 1 -1 1)", "terminations": ["O, with Si at 1.04 Å and O2N at 1.66 Å beneath it as cut", "O, with Ba at 0.10 Å, N at 1.06 Å, SiO2 at 1.25 Å, Si at 1.35 Å and O at 2.07 Å beneath it as cut"]}, "method": {"name": "r²SCAN on a slab", "program": "dft"}, "notes": ["The cut isn't flat, but goes round some atoms.", "The cut breaks 16.4 Ba–O (2.70 to 3.32 Å), 3.0 Si–N (1.74 Å) and 1.5 Ba–N (3.17 Å) bonds per nm², besides 1.5 Ba–N (3.42 Å) contacts, for the two new faces together.", "The slab's two sides differ, so its energy and stress are their means, and any pair of numbers is in the order of the terminations.", "The slab is bare and stoichiometric. A learned potential (PET-OMat) chose its cut.", "The remaining notes are on the crystal's structure and ground state.", "The gap in r²SCAN is typically 20 to 30% too narrow, by our tests."], "caution": "Some of these results are doubtful; see the notes after them.", "structure": {"cell": {"a": 7.256, "c": 6.796}, "sites": [["Ba", "1a", 0, 0, 0], ["Ba", "1b", "1/3", "2/3", 0.1277], ["Ba", "1c", "2/3", "1/3", 0.1891], ["Si", "3d", 0.0403, 0.7868, 0.4843], ["Si", "3d", 0.451, 0.0738, 0.6962], ["O", "3d", 0.0097, 0.7205, 0.257], ["O", "3d", 0.1188, 0.4107, 0.5447], ["O", "3d", 0.3924, 0.016, 0.9226], ["N", "1a", 0, 0, 0.5333], ["N", "3d", 0.4251, 0.2942, 0.6319]], "relaxed_in": "r²SCAN", "starting_structure": "a calculated one from the Materials Project", "slab": {"atoms": 110, "thickness_A": 23.1, "surface_cell": {"a": 7.26, "b": 9.94, "gamma": 68.6}}}, "values": {"mean_surface_energy_J_per_m2": null, "ionisation_energy_eV": null, "electron_affinity_eV": null}, "ground_state": {"method": "r²SCAN", "program": "dft", "energy_above_hull_meV_per_atom": 0, "magnetic_order": "none"}, "notes_on_the_results": {"notes": ["As cut, the slab has an electric field inside, from a polar cut or from charge that passes between its sides, and it wasn't relaxed. Another termination of this face needn't have one. Such a field tilts a slab's levels, and makes its energy depend on its thickness. So its figures are unreliable, and none is given as a value."], "on_the_method": {"known_error": "None applies, since it gives no value."}}, "run_times": {"this_property": ["The learned potential PET-OMat, first guess at the structure, which DFT may not use (22 atoms): 12 s on 4 vCPUs (AMD EPYC).", "The learned potential PET-OMat, screening and relaxations of candidate slabs, 4 runs (at most 128 atoms): from 93 s (1 face) to 7.1 min (13 faces) on 16 vCPUs, summing to 14 min.", "r²SCAN single point, 14 runs: from 21 s (66 atoms, 4 k-points, cell with vacuum) to 10 min (110 atoms, 48 k-points, cell with vacuum) on 16 vCPUs, summing to 42 min.", "r²SCAN single point, 2 runs: 47 s (22 atoms, 54 k-points) and 58 s (44 atoms, 4 k-points, cell with vacuum) on 4 vCPUs (Intel Xeon).", "r²SCAN single point, 3 runs: from 16 s (22 atoms, 54 k-points) to 37 s (22 atoms, 36 k-points) on 4 vCPUs, summing to 77 s.", "r²SCAN single point (44 atoms, 9 k-points, cell with vacuum): 3 s on one H100 GPU.", "r²SCAN relaxation in a fixed cell (44 atoms, 9 k-points, cell with vacuum, 6 steps): 21 s on 16 vCPUs (AMD EPYC).", "r²SCAN relaxation in a fixed cell, 3 runs (cell with vacuum): from 39 s (66 atoms, 9 k-points, 8 steps) to 99 s (110 atoms, 6 k-points, 7 steps) on 16 vCPUs (Intel Xeon), summing to 3.3 min.", "r²SCAN single point with band energies, 2 runs (9 k-points, cell with vacuum): 93 s (66 atoms, bands at 20 k-points) and 2.8 min (110 atoms, bands at 17 k-points) on 16 vCPUs (Intel Xeon).", "r²SCAN single point with band energies, 2 runs (22 atoms, bands at 1 k-point): 20 s (18 k-points) and 23 s (3×3×3 k-mesh) on 4 vCPUs (Intel Xeon).", "HSE06 single point with band energies (22 atoms, 18 k-points, bands at 5 k-points): 19 s on 16 vCPUs (AMD EPYC).", "HSE06 single point, 2 runs (4 k-points, cell with vacuum): 51 s (44 atoms) and 1.9 min (66 atoms) on 16 vCPUs (Intel Xeon).", "Together these used 18 vCPU-hours and 3 s of an H100.", "These runs were for 4 cuts of its faces together."]}}